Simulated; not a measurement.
{"formula": "Cu2Cd0.5Fe0.5GeSe4", "space_group": "I-42m", "property": "random alloy", "of": {"alloy": "Cu2Cd1-xFexGeSe4", "x": 0.5}, "method": {"name": "r²SCAN on a special quasirandom cell of 128 atoms, at 0 K and without the entropy of mixing; the gap is HSE06's without spin–orbit coupling, from that cell's highest filled level to its lowest empty one", "program": "The DFT code, and icet 4.0 for the arrangement", "known_error": "We have no test on such alloys, and in our tests on seven alloys with a gap and no moments, whose interaction parameters were between 0 and 0.25 eV, those lay 0.03 eV from measured or fitted values on average, usually above."}, "notes": ["In our tests two codes' mixing energies differed by up to 1.3 meV per atom, which here would be 0.04 eV in the interaction parameter.", "Without a U, r²SCAN's gap in a compound with moments on an open d shell can be several times too narrow, or missing.", "r²SCAN can choose the wrong magnetic order for an end member, or give one to a crystal that really has none.", "The distances are means over each shared site's 4 nearest atoms."], "structure": {"cell": {"a": 5.682, "c": 11.074}, "sites": [["Cu", "4d", 0, 0.5, 0.25], [{"Cd": 0.5, "Fe": 0.5}, "2a", 0, 0, 0], ["Ge", "2b", 0, 0, 0.5], ["Se", "8i", 0.2393, 0.2393, 0.3685]], "relaxed_in": "r²SCAN", "starting_structure": "one between the relaxed Cu2CdGeSe4 and Cu2FeGeSe4, both begun in the structure of Cu2CdGeSe4, which is a calculated one from the Materials Project"}, "values": {"band_gap_eV": null, "mixing_energy_meV_per_atom": 2.4, "interaction_parameter_eV_per_shared_site": 0.077, "formation_energy_eV_per_atom": -0.37, "net_spin_moment_μB_per_atom": 0.0, "mean_sizes_of_spin_moments_in_atomic_spheres_μB": {"Fe": 3.29}, "density_g_per_cm3": 5.57, "volume_Å3_per_atom": 22.34, "volume_above_vegards_law_percent": -0.1, "mean_nearest_neighbour_distances_Å": {"Cd–Se": 2.65, "Fe–Se": 2.46}}, "ground_state": {"method": "r²SCAN", "program": "dft", "energy_above_hull_meV_per_atom": 10}, "notes_on_the_results": {"notes": ["Its gap in HSE06 has no value. The magnetic cell is over our size limit for HSE06, of about 1370 valence electrons.", "Among measured and predicted phases the hull is of Cu5Ge2Se7 (C2), CuFe2Se3 (C2/m), CdSe (P6_3mc), GeSe2 (P2_1/c) and Ge, and lies 8 meV per atom below the end members in this structure, from which the mixing energy is taken.", "The cell's spins were started in the antiferromagnetic order that was found for Cu2FeGeSe4. No other start was tried, so a lower state may exist, and a real alloy's spins may be disordered. The mixing energy is taken from each end member's own lowest state, which for Cu2CdGeSe4 has no moments.", "The structure is the supercell's average, in Cu2CdGeSe4's symmetry, and the atoms lie up to 0.15 Å from its sites. A learned potential took the relaxation's first steps, and DFT finished it.", "The formation energy is relative to fcc Cu, hcp Cd, ferromagnetic bcc Fe, diamond Ge and trigonal Se."]}, "run_times": {"this_property": ["r²SCAN single point, 5 runs (8 atoms): from 6 s (75 k-points, light settings) to 15 s (200 k-points) on 4 vCPUs (AMD EPYC), summing to 49 s.", "r²SCAN relaxation (8 atoms, 5×5×5 k-mesh, 4 steps): 17 s on 4 vCPUs (AMD EPYC).", "r²SCAN single point with band energies, 3 runs (8 atoms, 147 k-points): from 8 s (bands at 3 k-points) to 15 s (bands at 70 k-points) on 4 vCPUs (AMD EPYC), summing to 31 s.", "The learned potential PET-OMat, first guess at the structure, which DFT may not use (8 atoms): 9 s on 4 vCPUs (Intel Xeon).", "r²SCAN single point, 8 runs: from 19 s (8 atoms, 200 k-points, light settings) to 98 s (8 atoms, 600 k-points, spin-polarised) on 4 vCPUs (Intel Xeon), summing to 5.9 min.", "r²SCAN single point, 5 runs (spin-polarised): from 38 s (16 atoms, 128 k-points, light settings) to 22 min (128 atoms, 3×3×3 k-mesh) on 16 vCPUs (Intel Xeon), summing to 26 min.", "r²SCAN relaxation, 2 runs (spin-polarised): 45 s (8 atoms, 245 k-points, 5 steps) and 19 min (128 atoms, 8 k-points, 4 steps) on 16 vCPUs (Intel Xeon).", "r²SCAN relaxation (8 atoms, 75 k-points, spin-polarised, 5 steps): 38 s on 4 vCPUs (Intel Xeon).", "r²SCAN single point with band energies, 4 runs (spin-polarised): from 1.7 min (16 atoms, 300 k-points, bands at 58 k-points) to 56 min (128 atoms, 3×3×3 k-mesh, bands at 48 k-points) on 16 vCPUs (Intel Xeon), summing to 83 min.", "The learned potential PET-OMat, relaxations of the shaken end members, with the choice of their supercell (128 atoms): 44 s on 4 vCPUs (Intel Xeon).", "icet and the learned potential PET-OMat, search for a special quasirandom structure, and its relaxation to start DFT from (128 atoms): 31 s on 4 vCPUs (Intel Xeon).", "Together these used 35 vCPU-hours.", "Its runs, timed or not, include those on its pure end members."]}}